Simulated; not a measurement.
{"formula": "Sr3AlHO4", "space_group": "I4/mcm", "property": "surface energy and band edges", "of": {"face": "(1 0 0)", "termination": "Sr, with 2 O at 1.27 Å beneath it as cut"}, "method": {"name": "r²SCAN on a slab, with HSE06 for the band edges that are marked so", "program": "dft", "known_error": "In our tests on ten faces, ionisation energies were on average 0.4 eV off in HSE06 and 0.8 in r²SCAN, and up to 1.1 and 1.7 too low (MgO), and seven faces' affinities 0.3 and 0.4 eV off on average, and up to 0.9 and 1.2; the surface energy is untested."}, "notes": ["The cut isn't flat, but goes round some atoms.", "The cut breaks 31.9 Sr–O (2.68 to 2.83 Å) and 5.3 Sr–H (2.51 Å) bonds per nm², for the two new faces together.", "The slab is bare and stoichiometric. A learned potential (PET-OMat) chose its cut and starting positions, from which r²SCAN relaxed it, with its middle held. A reconstruction may have been missed.", "The remaining notes are on the crystal's structure and ground state.", "The gap in r²SCAN is typically 20 to 30% too narrow, by our tests."], "caution": "Some of these results are doubtful; see the notes after them.", "values": {"surface_energy_J_per_m2": 1.09, "ionisation_energy_eV": 1.5, "electron_affinity_eV": -3.7, "ionisation_energy_hse06_eV": 2.01, "electron_affinity_hse06_eV": -4.04, "tensile_surface_stress_averaged_over_directions_N_per_m": 0.6, "outer_atoms_move_out_from_slab_middle_A": {"Sr": -0.22}}, "structure": {"cell": {"a": 6.735, "c": 11.178}, "sites": [["Sr", "4a", 0, 0, 0.25], ["Sr", "8h", 0.1681, 0.6681, 0], ["Al", "4b", 0, 0.5, 0.25], ["O", "16l", 0.1428, 0.6428, 0.3518], ["H", "4c", 0, 0, 0]], "relaxed_in": "r²SCAN", "starting_structure": "a calculated one from the Open Quantum Materials Database", "slab": {"atoms": 108, "thickness_A": 20.2, "surface_cell": {"a": 6.74, "b": 11.18, "gamma": 90.0}}}, "ground_state": {"method": "r²SCAN", "program": "dft", "energy_above_hull_meV_per_atom": 0, "magnetic_order": "none"}, "notes_on_the_results": {"notes": ["The ionisation energy lies outside the usual range, so it may be wrong.", "The electron affinity lies outside the usual range, so it may be wrong.", "The slab's lowest empty level lies 4.1 eV below the crystal's conduction band. It isn't counted as a state of the face, since it is bound by under 0.7 eV, if at all, and so probably spreads into the vacuum.", "Another cut of this face gives 1.06 J/m²."]}, "run_times": {"this_property": ["The learned potential PET-OMat, first guess at the structure, which DFT may not use (18 atoms): 12 s on 4 vCPUs (AMD EPYC).", "The learned potential PET-OMat, screening and relaxations of candidate slabs, 3 runs (at most 128 atoms): from 3.0 min (1 face) to 7.7 min (12 faces) on 16 vCPUs (AMD EPYC), summing to 14 min.", "r²SCAN relaxation in a fixed cell, 8 runs (6 k-points, cell with vacuum): from 28 s (54 atoms, 6 steps) to 63 s (108 atoms, 6 steps) on 16 vCPUs, summing to 6.0 min.", "r²SCAN single point, 13 runs: from 10 s (36 atoms, 30 k-points) to 46 s (108 atoms, 6 k-points, cell with vacuum) on 16 vCPUs, summing to 5.5 min.", "r²SCAN single point, 2 runs (18 atoms): 13 s (48 k-points) and 17 s (63 k-points) on 4 vCPUs (AMD EPYC).", "r²SCAN single point with band energies, 4 runs (cell with vacuum): from 69 s (90 atoms, 9 k-points, bands at 17 k-points) to 1.9 min (108 atoms, 6 k-points, bands at 17 k-points) on 16 vCPUs (AMD EPYC), summing to 5.8 min.", "r²SCAN single point with band energies (18 atoms, 3×3×3 k-mesh, bands at 1 k-point): 7 s on 4 vCPUs (AMD EPYC).", "HSE06 single point with band energies (18 atoms, 3×3×3 k-mesh, bands at 1 k-point): 8 s on 16 vCPUs (AMD EPYC).", "HSE06 single point, 4 runs (cell with vacuum): from 52 s (54 atoms, 4 k-points) to 98 s (72 atoms, 4 k-points) on 16 vCPUs (AMD EPYC), summing to 4.9 min.", "Together these used 9.7 vCPU-hours.", "These runs were for 4 cuts of its faces together."]}}